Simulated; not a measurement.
{"formula": "CaMgGa3", "space_group": "I-4m2", "property": "Bader charges", "method": {"name": "r²SCAN, with Bader's analysis of the density", "program": "our DFT code", "known_error": "In our tests on over 100 crystals, our DFT code's and VASP's mean charges of an element differed by 0.01 e in the median, and by about 0.3 e at most, in perchlorates, where our DFT code's match a calculation with all the electrons."}, "notes": ["Sites are numbered by element in the order of the structure's list, and are given only where an element's atoms differ by 0.05 e or more.", "A Bader charge is not an oxidation state: in a salt it's usually smaller, and in an alloy it also counts how the atoms share the space.", "Our own script averages the atoms' charges, and gives any maximum of the density on a bond between two like atoms of a non-metal or metalloid to those atoms.", "Electrons between the atoms, as in an electride, count as an atom's unless the density has a maximum there."], "structure": {"cell": {"a": 4.26, "c": 11.369}, "sites": [["Ca", "2a", 0, 0, 0], ["Mg", "2c", 0, 0.5, 0.25], ["Ga", "2d", 0, 0.5, 0.75], ["Ga", "4e", 0, 0, 0.3919]], "relaxed_in": "r²SCAN", "starting_structure": "a calculated one, made by putting other elements into a structure from the Materials Project or the Crystallography Open Database and relaxing it with the learned potential PET-OMat"}, "values": {"mean_charges_e": {"Ca": 1.39, "Mg": 1.5, "Ga": -0.96}, "charges_of_unlike_sites_e": {"Ga1": -0.54, "Ga2": -1.17}, "mean_basin_volumes_Å3": {"Ca": 15.1, "Mg": 6.8, "Ga": 27.1}}, "ground_state": {"method": "r²SCAN", "program": "our DFT code", "energy_above_hull_meV_per_atom": 0, "magnetic_order": "none"}, "run_times": {"this_property": ["Our DFT code, r²SCAN single point with Bader charges (5 atoms, 864 k-points): 18 s on 4 vCPUs (AMD EPYC)."]}}